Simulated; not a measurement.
{"formula": "BaLaCrTiO6", "space_group": "F-43m", "property": "electronic permittivity and Born charges", "method": {"name": "HSE06 perturbation theory, with the ions held, on the structure from r²SCAN+U (U = 1 eV on Cr and 1.4 eV on Ti), in its magnetic order and averaged over that order's domains", "program": "dft", "known_error": "In our tests of HSE06 on 15 magnetic insulators, beside four in which it gave no value or didn't finish, the electronic permittivity was typically 6% from the measured one, and no crystal's mean error was much over 10%, except in two compounds of Eu, whose values were 20 and 51% too high."}, "notes": ["The indices and the reflectance, at normal incidence, hold well below the gap and above the vibrations, and the polarisability is by Clausius and Mossotti's relation.", "Tensors have x along a and y in the plane of a and b, and a Born tensor is that of the atom at its site's listed position, with a row for each direction of the field.", "The remaining notes are on the crystal's structure and ground state.", "In our tests on oxides, the gap in r²SCAN with a U missed measured ones by 0.5 eV on average, and was about as often too wide as too narrow.", "r²SCAN+U can choose the wrong magnetic order, or give one to a crystal that really has none."], "caution": "Some of these results are doubtful; see the notes after them.", "values": {"electronic_permittivity": 5.24, "refractive_index": 2.29, "principal_refractive_indices": [2.288, 2.288, 2.288], "birefringence": 0.0, "reflectance_below_the_gap": 0.153, "electronic_polarisability_Å3_per_formula_unit": 17.1, "electronic_permittivity_tensor": [[5.24, 0, 0], [0, 5.24, 0], [0, 0, 5.24]], "born_charges_e": [{"site": "Ba", "mean": 2.78}, {"site": "La", "mean": 4.46}, {"site": "Cr", "mean": 3.78}, {"site": "Ti", "mean": 6.12}, {"site": "O", "mean": -2.85, "tensor": [[-4.38, 0, 0], [0, -2.09, -0.16], [0, -0.16, -2.09]]}]}, "structure": {"cell": {"a": 7.877}, "sites": [["Ba", "4a", 0, 0, 0], ["La", "4b", 0.5, 0.5, 0.5], ["Cr", "4c", 0.25, 0.25, 0.25], ["Ti", "4d", 0.75, 0.75, 0.75], ["O", "24g", 0.5016, 0.25, 0.25]], "relaxed_in": "r²SCAN+U (U = 1 eV on Cr and 1.4 eV on Ti)", "starting_structure": "a calculated one from the Materials Project"}, "ground_state": {"method": "r²SCAN+U", "program": "dft", "energy_above_hull_meV_per_atom": 37, "magnetic_order": "antiferromagnetic"}, "notes_on_the_results": {"notes": ["The structure's stability wasn't tested in HSE06. In r²SCAN+U a vibration at Γ is imaginary, at 135i cm⁻¹."]}, "run_times": {"this_property": ["HSE06 single point (20 atoms, 36 k-points, spin-polarised): 31 s on 16 vCPUs (Intel Xeon).", "HSE06 DFPT permittivity and Born charges with their ground state (20 atoms, 36 k-points, further k-points of its own for the field's response, spin-polarised): 6.1 min on 32 vCPUs (Intel Xeon).", "Together these used 3.4 vCPU-hours."]}}